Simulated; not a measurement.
{"formula": "CsNa3Li12Ge4O16", "space_group": "I4/m", "property": "orbital make-up of the electronic states", "method": {"name": "r²SCAN, with Löwdin's projections of the states", "program": "our DFT code", "known_error": "In our tests on 61 crystals, our DFT code and VASP agreed within 0.05 eV on a centre and 1 point on a share nine times in ten, but another choice of orbitals often changes a share by 10 to 60% of itself, and typically moves a centre by 0.1 eV, or by 0.3 for an early metal's d and 0.7 for a metal's p."}, "notes": ["Our DFT code projects the states on free atoms' orbitals, made orthogonal by Löwdin's method, and our own script averages over energy, so counts and shares are approximate.", "A shell's centre is the mean energy of the middle 80% of its filled states, over all its element's atoms, and its marks are the means around their 10% and 90% points. Its count includes its share of the bonds, so a formally empty shell has one too.", "What a shell has below the lowest energy that is counted, as in the 2s bands of N, O and F, is left out, so its count can be short.", "Energies are from the valence-band top, and states are counted down to −12 eV, or −17 for Cs 5p and Ge 4s. A shell may have gaps between its marks, so its centre is a mean and needn't be a level. Weight in a distant band can pull a mark far out, and the centre too.", "The shares of the highest filled and the lowest empty state are means over any states that are degenerate with them. Those within 0.3 eV can differ, since a flatter band nearby can outweigh that state.", "The empty d shell of Cs isn't projected on, so the other atoms' shares take in part of that weight.", "These states are calculated without spin–orbit coupling, which would split Cs 5p.", "The remaining notes are on the crystal's structure and ground state.", "The gap in r²SCAN is typically 20 to 30% too narrow, by our tests."], "caution": "Some of these results are doubtful; see the notes after them.", "values": {"filled_shells": {"Cs 5p": {"electrons_per_atom": 5.9, "centre_eV": -6.33, "lower_mark_eV": -6.8, "upper_mark_eV": -4.0}, "Ge 4s": {"electrons_per_atom": 0.5, "centre_eV": -5.86, "lower_mark_eV": -6.7, "upper_mark_eV": -5.4}, "Ge 4p": {"electrons_per_atom": 1.0, "centre_eV": -3.13, "lower_mark_eV": -3.5, "upper_mark_eV": -2.6}, "O 2p": {"electrons_per_atom": 5.2, "centre_eV": -1.45, "lower_mark_eV": -3.9, "upper_mark_eV": -0.3}}, "shares_within_0.3_eV_of_the_valence_band_top_percent": {"O 2p": 98, "the rest": 2}, "shares_within_0.3_eV_of_the_conduction_band_bottom_percent": {"O 2p": 11, "Ge 4s": 7, "Ge 4p": 1, "the rest": 82}, "shares_of_the_highest_filled_state_percent": {"O 2p": 99, "the rest": 1}, "shares_of_the_lowest_empty_state_percent": {"O 2p": 8, "Ge 4s": 6, "Ge 4p": 1, "the rest": 85}}, "structure": {"cell": {"a": 11.141, "c": 6.472}, "sites": [["Cs", "2a", 0, 0, 0], ["Na", "2b", 0, 0, 0.5], ["Na", "4d", 0, 0.5, 0.25], ["Li", "8h", 0.0787, 0.284, 0], ["Li", "16i", 0.1013, 0.7662, 0.2547], ["Ge", "8h", 0.2184, 0.5812, 0], ["O", "8h", 0.096, 0.6798, 0], ["O", "8h", 0.1617, 0.4321, 0], ["O", "16i", 0.0894, 0.1938, 0.2748]], "relaxed_in": "r²SCAN", "starting_structure": "a calculated one from the Materials Project"}, "ground_state": {"method": "r²SCAN", "program": "our DFT code", "energy_above_hull_meV_per_atom": 1, "magnetic_order": "none"}, "notes_on_the_results": {"notes": ["The highest energy at which Cs 5p holds most of the states is −6.42 eV, and the next band begins 0.40 eV above that.", "The rest of the states lies in shells that aren't named, such as most elements' outer s, or in no orbital, as between the atoms. At the conduction-band bottom it is so large that the named shells are a poor description. Most metals' empty p shells aren't projected on, so their neighbours' counts and shares take in part of that weight."]}, "run_times": {"this_property": ["Our DFT code, r²SCAN single point with density of states (36 atoms, 5×5×5 k-mesh, 10×10×10 k-mesh for the density of states): 54 s on 16 vCPUs (AMD EPYC)."]}}